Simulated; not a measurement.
{"formula": "BaScReO6", "space_group": "P312", "property": "spin–orbit splittings at the band edges", "method": {"name": "r²SCAN with spin–orbit coupling", "program": "dft", "known_error": "In our tests on 11 semiconductors with no atom heavier than tellurium, r²SCAN's split-off energies were typically 5% under the measured ones (in Carrier and Wei, arXiv:cond-mat/0403409), while its gaps are usually too narrow, and its spin splittings have had only one test against measurement (Sakano et al., arXiv:1205.3005)."}, "notes": ["The bands, and so the gap, were made self-consistent with spin–orbit coupling, with no atom moved.", "The remaining notes are on the crystal's structure and ground state.", "The gap in r²SCAN is typically 20 to 30% too narrow, by our tests."], "values": {"r²SCAN_gap_without_the_coupling_eV": 2.61, "r²SCAN_gap_with_the_coupling_eV": 2.54, "valence_top_at": "Γ", "conduction_bottom_at": "Γ", "valence_spin_splitting_meV": 0, "valence_spin_splitting_coefficient_α_eV_Å": 0.07, "conduction_spin_splitting_meV": 0, "conduction_spin_splitting_coefficient_α_eV_Å": 0.08}, "structure": {"cell": {"a": 5.344, "c": 5.622}, "sites": [["Ba", "1a", 0, 0, 0], ["Sc", "1d", "1/3", "2/3", 0.5], ["Re", "1f", "2/3", "1/3", 0.5], ["O", "6l", 0.4032, 0.029, 0.6935]], "relaxed_in": "r²SCAN", "starting_structure": "a calculated one from the Alexandria database"}, "ground_state": {"method": "r²SCAN", "program": "dft", "energy_above_hull_meV_per_atom": 66, "magnetic_order": "none"}, "notes_on_the_results": {"notes": ["Without the coupling, the conduction edge at Γ has three levels within 532 meV. With it, the second pair of levels there lies 448 meV higher than the first, and the third 845 meV higher. The closest fit to one threefold level has a split-off energy of 496 meV, with the reverse of the coupling's sign in p orbitals. That doesn't count as a value, since levels so far apart may be unrelated, and fit by chance.", "Without the coupling, the valence edge isn't a threefold level that lies clear of the other bands, so it gets no split-off energy.", "Spins at the valence edge: the band's two branches lie within 1 meV of each other. Near Γ they part by 2αk, with a linear coefficient α of 0.07 eV Å across [0 0 1] and next to nothing along it. The spins point towards the point or away from it, in a radial pattern, one way where k lies along [0 0 1] and the other way where it lies across that. Their component along any one axis makes up at most 49% of their squared length, with each direction of k weighted by its splitting squared. Rashba's pattern makes up 0% of the spins' squared length, with the same weights.", "Spins at the conduction edge: the band's two branches lie within 1 meV of each other. Near Γ they part by 2αk, with a linear coefficient α of 0.08 eV Å along [0 0 1] and next to nothing across it. The spins keep mostly to one axis, along [0 0 1]. Their component along it makes up 99% of their squared length, with each direction of k weighted by its splitting squared. Rashba's pattern makes up 0% of the spins' squared length, with the same weights."]}, "run_times": {"this_property": ["r²SCAN+SOC single point with band energies (9 atoms, 81 k-points, with a search for the band edges over many further k-points): 7 s on 16 vCPUs (AMD EPYC)."]}}